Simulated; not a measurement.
{"material": "A free film of tetragonal (P4₂/nmc) HfO2 with (101) faces, 6 layers of cations thick, at its crystal's own lattice, bare, doped with 1 × (2 N for O and 1 O vacancy) in the cell", "series": ["A free film of HfO2, 6 layers of cations thick, with 4 in each, at its crystal's own lattice, doped with 1 × (2 N for O and 1 O vacancy) in the cell. What changes is the phase and its face.", "A free film of tetragonal (P4₂/nmc) HfO2 with (101) faces, 6 layers of cations thick, at its crystal's own lattice, bare, doped with 1 × (a dopant's neutral group) in the cell. What changes is the dopant.", "A free film of a compound in the phase tetragonal (P4₂/nmc) with (101) faces, 6 layers of cations thick, at its crystal's own lattice, bare, doped with 1 × (2 N for O and 1 O vacancy) in the cell. What changes is the compound.", "A free film of tetragonal (P4₂/nmc) HfO2 with (101) faces, 6 layers of cations thick, at its crystal's own lattice, with both faces ended alike, doped with 1 × (2 N for O and 1 O vacancy) in the cell. What changes is the ending."], "method": "Plane-wave PAW DFT in VASP 6.6.1, with static nuclei and a 600 eV cutoff, on a neutral periodic film of Hf24O45N2 with 14 Å of vacuum and a dipole correction. It was cut from the crystal's r²SCAN+rVV10 structure (indexed on a cell of 3.565, 3.565 and 5.157 Å at 90.0°, 90.0° and 90.0°), with a face of 7.131 × 7.212 Å at 60.4°. Energies are on a 1×2 k-mesh that is shifted off Γ. Levels are on a 2×2 one with Γ, which can miss a band's edge, and so are HSE06's energies, as differences from r²SCAN+rVV10's. One-shot HSE06 is HSE06's energy and levels on r²SCAN+rVV10's orbitals, without self-consistency. There is no vibrational energy, substrate or electrode. The cell has 24 cation sites, 4 in each layer, so the dopants aren't dilute. At each depth the learned potential PET-MAD, with an electrostatic term of ours, searched their sites and surroundings, from the undoped film's r²SCAN+rVV10 structure. The dopants stay in the named layers of cations, or for an anion beside them, and anything that only balances their charge may lie about a layer further. The middle is only 2 layers under a face's, so it isn't the bulk. It is both central layers, which dopants may share, so the sign of the vacuum's step there can depend on which the search took. r²SCAN+rVV10 relaxed the lowest few, with every atom free and steps from PET-MAD, and the other functionals' values are single points on the lowest that keeps the phase, or failing that the lowest. For the solution energy the undoped film takes up 2 NH3 and gives off 3 H2O, with molecules as free ones at 0 K. By our own mark, a doped film keeps its phase if the bonds of the half of its cations that lie furthest from the dopants are, as vectors, within 0.16 Å of the undoped film's on average.", "known_errors": ["r²SCAN+rVV10's segregation energies, against 4 estimated from annealed surfaces (Y in ZrO2 and Al2O3, Ca in MgO and Mg in Al2O3): 143% off on average (our mark is 50%), and 3 are too large in size; 4 of 4 have the right sign. This missed our marks. Their trends across dopants, and the solution energies, are unchecked.", "The crystals' ionisation energies in HSE06, one-shot or self-consistent, against 9 from photoemission on oxides and GaN: 7% off on average (our mark is 10%), and 3 are too large in size; the changes between them are 71% off (mark 50%), and 24 of 27 go the right way. This missed our marks.", "A search with twice the effort, from another seed, found a lower form, by over 0.05 eV a cell, in 3 of 35 of the dopants' depths that keep their phase. The largest gain was 1.05 eV a cell, or 70% of their mean solution energy.", "In PBEsol, Quantum ESPRESSO's energies for each area differ from VASP's by 1.1% on average, in 82 of our bare films.", "On average over the 348 of our bare HfO2 films that had both, one-shot HSE06 differs from self-consistent HSE06 by 0.3% in the energy for each area, +0.05 eV (+0.6%) in the ionisation energy and +0.13 eV (+2.5%) in the gap.", "Another code, our DFT code, with its own PAW files, puts the polar, antipolar and tetragonal crystals' r²SCAN+rVV10 energies over the monoclinic's within 2.1 meV per cation of VASP's, and within 3.5%.", "A dopant's own empty level may be further off. One-shot gaps are wider than self-consistent ones by 10% in TiO2, 32% in CeO2, and within 5% of them in our other compounds that had both.", "A doped film often has several nearly tied forms, and which is lowest can change the vacuum's step by 1 eV, or as much as its whole size."], "doubts": ["Some of these results are doubtful; see the notes after them."], "thickness_at_the_crystal's_density_nm": 1.76, "segregation_energy_eV_per_N": {"about": "The film's energy with the dopants there, over that with them in its middle.", "in the top layer": {"r²SCAN+rVV10": -0.304, "r²SCAN": -0.321, "PBEsol": -0.281, "LDA": -0.273, "one-shot HSE06": -0.32, "methods_agree_on_the_sign": "yes"}, "in the second layer": {"r²SCAN+rVV10": -0.548, "r²SCAN": -0.551, "PBEsol": -0.549, "LDA": -0.582, "one-shot HSE06": -0.574, "methods_agree_on_the_sign": "yes"}}, "about_the_edges": "Against the vacuum beside each face. The film's own edges are its last filled and first empty levels, wherever in the film they lie.", "the_undoped_film's_own_edges_eV": {"r²SCAN+rVV10": {"top": {"ionisation_energy": 7.16, "electron_affinity": 2.4}, "bottom": {"ionisation_energy": 7.15, "electron_affinity": 2.4}, "gap": 4.76}, "one-shot HSE06": {"top": {"ionisation_energy": 7.91, "electron_affinity": 1.93}, "bottom": {"ionisation_energy": 7.9, "electron_affinity": 1.93}, "gap": 5.97}}, "about_the_sites": "Coordinations are Hoppe's effective ones, with their weighted bond lengths, and charges are Bader's. A vacancy's place is the undoped film's O site that is left over when the others are paired with the doped film's anions. Those often move so that two or more sites share the vacancy, and another of them, a few Å away, could then as well have been given.", "with_the_dopants": {"in the top layer": {"search": "PET-MAD relaxed 1159 starts, of which 673 left the phase, and r²SCAN+rVV10 relaxed 6. Of PET-MAD's starts, 2 came from the forms that like dopants or hosts take. The others ended -0.78 (out of the phase), -0.75 (out of the phase), -0.53 (out of the phase), -0.14 (out of the phase) and +0.09 eV from this one.", "r²SCAN+rVV10_change_in_the_bonds_far_from_them_A": 0.01, "that_change_in_each_layer_from_the_top_A": [0.51, 0.26, 0.08, 0.03, 0.01, 0.0], "solution_energy_eV_per_N": {"r²SCAN+rVV10": 2.692, "r²SCAN": 2.592, "PBEsol": 2.385, "LDA": 2.675, "one-shot HSE06": 2.347, "methods_agree_on_the_sign": "yes"}, "change_from_the_undoped_film_in_the_top's_vacuum_over_the_bottom's_eV": {"r²SCAN+rVV10": 0.3, "r²SCAN": 0.3, "PBEsol": 0.26, "LDA": 0.24}, "the_film's_own_edges_eV": {"r²SCAN+rVV10": {"top": {"ionisation_energy": 6.37, "electron_affinity": 2.66}, "bottom": {"ionisation_energy": 6.06, "electron_affinity": 2.36}, "gap": 3.71}, "one-shot HSE06": {"top": {"ionisation_energy": 6.88, "electron_affinity": 2.19}, "bottom": {"ionisation_energy": 6.58, "electron_affinity": 1.88}, "gap": 4.7}}, "r²SCAN+rVV10_sites": [{"what": "O vacancy", "depth_under_the_top_layer_A": 0.71}, {"what": "N", "depth_under_the_top_layer_A": 0.78, "distances_to_those_before_A": [3.31], "as": "1 N on 4 cations at 2.14 Å, -1.70 e"}, {"what": "N", "depth_under_the_top_layer_A": -0.89, "distances_to_those_before_A": [4.33, 2.75], "as": "1 N on 3 cations at 2.10 Å, -1.66 e"}]}, "in the second layer": {"search": "PET-MAD relaxed 1102 starts, of which 559 left the phase, and r²SCAN+rVV10 relaxed 4. Of PET-MAD's starts, 1 came from the forms that like dopants or hosts take. The others ended -0.97 (out of the phase), +0.00 and +0.00 eV from this one.", "r²SCAN+rVV10_change_in_the_bonds_far_from_them_A": 0.01, "that_change_in_each_layer_from_the_top_A": [0.49, 0.25, 0.08, 0.02, 0.01, 0.0], "solution_energy_eV_per_N": {"r²SCAN+rVV10": 2.449, "r²SCAN": 2.362, "PBEsol": 2.117, "LDA": 2.366, "one-shot HSE06": 2.093, "methods_agree_on_the_sign": "yes"}, "change_from_the_undoped_film_in_the_top's_vacuum_over_the_bottom's_eV": {"r²SCAN+rVV10": -1.0, "r²SCAN": -1.0, "PBEsol": -0.93, "LDA": -0.92}, "the_film's_own_edges_eV": {"r²SCAN+rVV10": {"top": {"ionisation_energy": 6.02, "electron_affinity": 1.95}, "bottom": {"ionisation_energy": 7.02, "electron_affinity": 2.95}, "gap": 4.07}, "one-shot HSE06": {"top": {"ionisation_energy": 6.61, "electron_affinity": 1.66}, "bottom": {"ionisation_energy": 7.61, "electron_affinity": 2.67}, "gap": 4.94}}, "r²SCAN+rVV10_sites": [{"what": "N", "depth_under_the_top_layer_A": 2.06, "as": "1 N on 4 cations at 2.17 Å, -1.71 e"}, {"what": "N", "depth_under_the_top_layer_A": 2.06, "distances_to_those_before_A": [3.38], "as": "1 N on 4 cations at 2.17 Å, -1.71 e"}, {"what": "O vacancy", "depth_under_the_top_layer_A": 0.64, "distances_to_those_before_A": [2.32, 2.32]}]}, "in the middle": {"search": "PET-MAD relaxed 864 starts, of which 733 left the phase, and r²SCAN+rVV10 relaxed 4. Of PET-MAD's starts, 3 came from the forms that like dopants or hosts take. The others ended -1.04 (out of the phase), -0.43 (out of the phase) and +0.07 eV from this one.", "r²SCAN+rVV10_change_in_the_bonds_far_from_them_A": 0.08, "that_change_in_each_layer_from_the_top_A": [0.01, 0.02, 0.08, 0.26, 0.51, 0.35], "solution_energy_eV_per_N": {"r²SCAN+rVV10": 2.997, "r²SCAN": 2.913, "PBEsol": 2.666, "LDA": 2.949, "one-shot HSE06": 2.667, "methods_agree_on_the_sign": "yes"}, "change_from_the_undoped_film_in_the_top's_vacuum_over_the_bottom's_eV": {"r²SCAN+rVV10": 0.34, "r²SCAN": 0.34, "PBEsol": 0.31, "LDA": 0.3}, "the_film's_own_edges_eV": {"r²SCAN+rVV10": {"top": {"ionisation_energy": 6.91, "electron_affinity": 2.8}, "bottom": {"ionisation_energy": 6.57, "electron_affinity": 2.46}, "gap": 4.11}, "one-shot HSE06": {"top": {"ionisation_energy": 7.49, "electron_affinity": 2.42}, "bottom": {"ionisation_energy": 7.15, "electron_affinity": 2.08}, "gap": 5.07}}, "r²SCAN+rVV10_sites": [{"what": "N", "depth_under_the_top_layer_A": 9.59, "as": "1 N on 4 cations at 2.19 Å, -1.74 e"}, {"what": "N", "depth_under_the_top_layer_A": 9.59, "distances_to_those_before_A": [3.4], "as": "1 N on 4 cations at 2.19 Å, -1.74 e"}, {"what": "O vacancy", "depth_under_the_top_layer_A": 11.05, "distances_to_those_before_A": [2.34, 2.34]}]}}, "r²SCAN+rVV10_structure_with_the_dopants_in_the_second_layer": {"cell_A": [[7.131, 0.0, 0.0], [3.565, 6.269, 0.0], [0.0, 0.0, 30.2]], "fractional_positions": {"O": "0.6122 0.2720 0.7684; 0.1709 0.1547 0.7663; 0.5908 0.7681 0.7650; 0.1377 0.7681 0.7650; 0.7832 0.9300 0.7257; 0.8077 0.4243 0.7205; 0.2645 0.4243 0.7205; 0.4256 0.6455 0.6826; 0.9344 0.6277 0.6727; 0.5999 0.2964 0.6319; 0.1016 0.2930 0.6249; 0.6239 0.7181 0.6181; 0.1548 0.7179 0.6181; 0.7715 0.9536 0.5816; 0.2717 0.9532 0.5761; 0.8045 0.3810 0.5698; 0.3107 0.3809 0.5698; 0.9424 0.6114 0.5315; 0.4436 0.6090 0.5298; 0.9690 0.0434 0.5206; 0.4843 0.0433 0.5205; 0.1123 0.2719 0.4818; 0.6120 0.2725 0.4809; 0.1448 0.7051 0.4723; 0.6463 0.7051 0.4723; 0.2819 0.9324 0.4334; 0.7822 0.9317 0.4329; 0.3124 0.3693 0.4235; 0.8148 0.3693 0.4235; 0.4515 0.5933 0.3841; 0.9516 0.5933 0.3840; 0.9813 0.0336 0.3757; 0.4811 0.0337 0.3757; 0.6199 0.2563 0.3350; 0.1199 0.2563 0.3349; 0.6484 0.7002 0.3271; 0.1480 0.7002 0.3271; 0.2890 0.9185 0.2887; 0.7887 0.9190 0.2886; 0.3172 0.3617 0.2811; 0.8170 0.3617 0.2811; 0.9575 0.5811 0.2377; 0.4576 0.5810 0.2377; 0.9816 0.0345 0.2316; 0.4807 0.0346 0.2316", "Hf": "0.4550 0.5866 0.7468; 0.4550 0.1016 0.7420; 0.9399 0.1016 0.7420; 0.9374 0.6217 0.7387; 0.7740 0.9481 0.6495; 0.7938 0.4210 0.6494; 0.2814 0.4209 0.6494; 0.2847 0.9269 0.6434; 0.6230 0.7463 0.5505; 0.1268 0.7463 0.5505; 0.1203 0.2554 0.5496; 0.6257 0.2448 0.5486; 0.4624 0.5713 0.4527; 0.9617 0.0713 0.4525; 0.4632 0.0713 0.4525; 0.9632 0.5698 0.4523; 0.3009 0.8944 0.3565; 0.8008 0.8945 0.3564; 0.2983 0.3992 0.3547; 0.7985 0.3992 0.3547; 0.6382 0.2190 0.2619; 0.1386 0.2183 0.2619; 0.6321 0.7321 0.2587; 0.1321 0.7321 0.2587", "N": "0.4518 0.0671 0.6740; 0.9774 0.0671 0.6740"}}, "notes_on_the_results": {"doubts": ["The film with the dopants in the top layer is only metastable. Another, in which the bonds far from them change by 0.49 Å, lies 0.78 eV a cell lower in r²SCAN+rVV10. No barrier towards the lower film was calculated, so this one may only rest on a shoulder on the way there.", "The film with the dopants in the second layer is only metastable. Another, in which the bonds far from them change by 0.50 Å, lies 0.97 eV a cell lower in r²SCAN+rVV10. No barrier towards the lower film was calculated, so this one may only rest on a shoulder on the way there.", "The film with the dopants in the middle is only metastable. Another, in which the bonds far from them change by 0.55 Å, lies 1.04 eV a cell lower in r²SCAN+rVV10. No barrier towards the lower film was calculated, so this one may only rest on a shoulder on the way there.", "With the dopants in the middle, the bonds of a face's layer change by 0.35 Å, though the film passes our mark, so the values that count from it include that rearrangement.", "The undoped film may have such a lower form too, whether or not its own record has found one, so this doesn't show that the dopants cause it."]}, "run_times": ["a crystal's r²SCAN+rVV10 relaxation in VASP, with steps from PET-MAD (12 atoms): 264 s on 8 vCPUs (AMD EPYC).", "a search of the faces with the learned potential PET-MAD, 2 runs (72 atoms): 217 to 561 s each on 16 vCPUs (AMD EPYC).", "a film's r²SCAN+rVV10 relaxation in VASP, with steps from PET-MAD, 18 runs (71 to 72 atoms): 506 to 2,274 s each on 16 vCPUs (AMD EPYC, Intel Xeon).", "a search of the dopants' sites with the learned potential PET-MAD, 12 runs (71 atoms): 260 to 1,297 s each on 32 vCPUs (AMD EPYC, Intel Xeon).", "a search of the dopants' sites with the learned potential PET-MAD, 5 runs (71 atoms): 31 to 140 s each on 8 vCPUs (AMD EPYC, Intel Xeon).", "a film's single points in VASP, in r²SCAN+rVV10, r²SCAN, PBEsol and the LDA, with Bader's charges by critic2, 4 runs (71 to 72 atoms): 1,250 to 1,785 s each on 16 vCPUs (AMD EPYC, Intel Xeon).", "a film's one-shot HSE06 single point in VASP, after one in r²SCAN+rVV10, 4 runs (71 to 72 atoms): 1,023 to 1,232 s each on 32 vCPUs (AMD EPYC, Intel Xeon).", "a crystal's single points in VASP, in r²SCAN+rVV10, r²SCAN, PBEsol and the LDA, with Bader's charges by critic2 (12 atoms): 244 s on 8 vCPUs (AMD EPYC).", "a crystal's one-shot HSE06 single point in VASP, after one in r²SCAN+rVV10 (12 atoms): 234 s on 8 vCPUs (AMD EPYC).", "a molecule's r²SCAN+rVV10 relaxation in VASP, and its single points in the other functionals, 2 runs (3 to 4 atoms): 344 to 457 s each on 16 vCPUs (AMD EPYC, Intel Xeon)."]}